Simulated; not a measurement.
{"formula": "YbNi", "space_group": "Pnma", "property": "altermagnetism and spin splitting", "method": {"name": "r²SCAN", "program": "dft", "known_error": "Its classing of a given order agreed with a second analysis for all 137 antiferromagnets in our tests, so it is as sure as the calculated order and structure."}, "notes": ["In the calculated order, spins are opposed in half of the Yb–Yb pairs at 3.53 Å and in all at 3.92 Å. The real crystal's pattern can be another.", "The values leave out spin–orbit coupling.", "The remaining notes are on the crystal's structure and ground state.", "r²SCAN binds trivalent Yb too weakly, by about 0.6 eV for each Yb atom beyond its usual error, and divalent YbCl₂ by 0.4, in our tests against measurement. It also puts Yb's filled 4f levels too high, which narrows the gap of a compound of divalent Yb or closes it."], "caution": "Some of these results are doubtful; see the notes after them.", "values": {"is_altermagnet": false, "largest_spin_moment_within_a_sphere_μB": 0.32, "best_other_order_less_best_altermagnet_meV_per_magnetic_atom": -1.7}, "structure": {"cell": {"a": 7.305, "b": 3.94, "c": 5.469}, "sites": [["Yb", "4c", 0.1786, 0.25, 0.1206], ["Ni", "4c", 0.0295, 0.25, 0.6087]], "relaxed_in": "r²SCAN", "starting_structure": "a calculated one from the Materials Project"}, "ground_state": {"method": "r²SCAN", "program": "dft", "energy_above_hull_meV_per_atom": 4, "magnetic_order": "antiferromagnetic", "kind_of_order_is_decided_in_this_method": false}, "notes_on_the_results": {"notes": ["It isn't an altermagnet, since a translation takes one spin's atoms to the other's, which makes the two spins' bands the same at every k-point. Of the orders that were searched, the best altermagnet lies within 4 meV per Yb of it, which is too close to rank. That compares the best order of each sort on the structure and k-points of the search's rougher runs, and so leaves out what each gains by relaxing.", "The remaining notes are on the crystal's structure and ground state.", "The magnetic order is undecided, since the lowest states are too close to rank with confidence. DFT often gives a metal weak moments that the real one lacks, so this one's may not be real.", "Spin–orbit coupling takes the ground state's density of states at the Fermi level from 2.07 to 4.51 per eV per atom. So large a change may come from a sharp peak, and is then unreliable.", "Spin–orbit coupling takes the ground state's largest spin moment from 0.32 to 0.17 μB."]}}